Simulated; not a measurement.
{"formula": "Cu2AsO4", "space_group": "I4_1/amd", "property": "magnetic ground state among collinear orders", "method": {"name": "r²SCAN", "program": "dft", "known_error": "On oxides and halides that come out as metals without a U in our tests, it told rightly whether a magnet has a net moment or is an antiferromagnet in 25 of 44, and gave moments to 32 of 38 that have no magnetic order. Its competing phases and elements may have used any of our builds. Put on one zero, their energies agreed within 0.13 meV per atom in nine of ten, but about one magnetic run in fifty ended in another state."}, "notes": ["The moments are spins alone, and a site's is that within a sphere whose radius is about 0.4 of its atom's shortest bond.", "r²SCAN binds monovalent Cu in oxides too weakly against divalent Cu and the metal, by about 0.1 eV for each Cu atom in our test against measurement. So it makes Cu₂O unstable against CuO and Cu, though the real one is stable.", "Without a U, r²SCAN can turn an insulating oxide or halide with moments into a metal.", "r²SCAN can give a metal moments that are too large, or that the real one lacks, and can choose the wrong order."], "caution": "Some of these results are doubtful; see the notes after them.", "structure": {"origin_choice": 2, "cell": {"a": 5.622, "c": 10.04}, "sites": [["Cu", "8c", 0, 0, 0], ["As", "4b", 0, 0.25, 0.375], ["O", "16h", 0, 0.0011, 0.7214]], "relaxed_in": "r²SCAN", "starting_structure": "a calculated one from the Open Quantum Materials Database"}, "values": {"magnetic_order": "ferromagnetic", "kind_of_order_is_decided_in_this_method": false, "net_moment_μB_per_formula_unit": 1.0, "magnetisation_T": 0.15, "site_moments_μB": {"Cu": 0.39, "O": 0.06}, "spin_polarisation_at_fermi_level_percent": -100, "whole_band_gap_of_the_insulating_spin_eV": 0.91, "list_of_orders": [{"order": "parallel spins", "energy_meV_per_magnetic_atom": 0}, {"order": "spins opposed in none of the Cu–Cu pairs at 2.81 Å, all at 3.20 Å and none at 5.75 Å", "energy_meV_per_magnetic_atom": 1.0}, {"order": "spins opposed in none of the Cu–Cu pairs at 2.81 Å, half at 3.20 Å and all at 5.75 Å", "energy_meV_per_magnetic_atom": 1.1}, {"order": "spins opposed in half of the Cu–Cu pairs at 2.81 Å, half at 3.20 Å and half at 5.75 Å", "energy_meV_per_magnetic_atom": 6.0}, {"order": "spins opposed in all of the Cu–Cu pairs at 2.81 Å, half at 3.20 Å and all at 5.75 Å", "energy_meV_per_magnetic_atom": 12.3}]}, "ground_state": {"method": "r²SCAN", "program": "dft", "energy_above_hull_meV_per_atom": 50}, "notes_on_the_results": {"notes": ["By their coarse meshes of k-points, the list's energies can be several meV off.", "The polarisation is averaged over about 0.1 eV, and is negative since it favours the minority spin.", "Another structure of this formula, one built by analogy with a form of Cu₂PO₄, in space group P-1, lies 13 meV per atom below the crystal.", "The magnetic order is undecided, since the lowest states are too close to rank with confidence. One of them has opposed spins and no net moment, and the values are for another.", "This is the lowest state found from 15 collinear starts. The list's distances and energies, per Cu, are from rougher runs with fewer k-points, on the structure relaxed from parallel spins. With the full k-points, and relaxed only where that promised a gain, the best other state lies 0.8 meV per Cu higher. The list leaves out further states, from +12.4 up.", "It is a half-metal, with its gap in the majority spin."]}}